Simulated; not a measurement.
{"formula": "K2Ta3Cl9", "space_group": "C2/m", "property": "vacancy", "of": {"defect": "Cl vacancy", "charge": 0}, "method": {"name": "r²SCAN+rVV10 supercell, relaxed in a fixed cell", "program": "dft", "known_error": "In 25 pure metals the vacancy's energy was 0.3 eV from the measured one on average and up to 1.1 eV off, and five vacancies other than O's in compounds with a gap were 0.2 to 1.1 eV too low; no alloy or metallic compound was checked, and of magnetic compounds only two oxides, whose O vacancies were 0.3 and 0.9 eV too high."}, "notes": ["Only the neutral defect was calculated, though in a crystal with a gap a charged one may cost less.", "An element's sites are numbered in the order in which the structure lists them.", "The values leave out spin–orbit coupling.", "The remaining notes are on the crystal's structure and ground state.", "The gap of a halide in r²SCAN+rVV10 is typically 25 to 35% too narrow, by our tests."], "values": {"formation_energy_with_its_atom_put_in_its_element_eV": null, "element_as": null, "change_of_net_moment_muB": null}, "structure": {"cell": {"a": 10.077, "b": 16.228, "c": 9.381, "beta": 115.63}, "sites": [["K", "8j", 0.1031, 0.1606, 0.3206], ["Ta", "4i", 0.3853, 0, 0.1341], ["Ta", "8j", 0.1359, 0.4115, 0.1417], ["Cl", "4g", 0, 0.2874, 0], ["Cl", "4i", 0.1717, 0, 0.6622], ["Cl", "4i", 0.2389, 0, 0.2992], ["Cl", "8j", 0.0257, 0.3934, 0.3274], ["Cl", "8j", 0.1905, 0.2017, 0.6752], ["Cl", "8j", 0.2003, 0.107, 0.9905]], "relaxed_in": "r²SCAN+rVV10", "starting_structure": "a measured one from the Crystallography Open Database"}, "ground_state": {"method": "r²SCAN+rVV10", "program": "dft", "energy_above_hull_meV_per_atom": 0, "magnetic_order": "none"}, "notes_on_the_results": {"notes": ["Its energy isn't settled. On one site it lies lower with no atom moved than in any relaxation that finished, so its lowest form wasn't found. In a supercell of 84 atoms that repeats every 11.8 Å, the calculation gave 3.88 eV for the vacancy on Cl4, against Cl₂ molecules. The cell's net moment changed by 1.00 μB. A lone vacancy's energy in this crystal may be very different, so nothing here counts as a value. A learned potential (PET-OMat) gave DFT its first guess."]}, "run_times": {"this_property": ["The learned potential PET-OMat, relaxations of a supercell with a vacancy (83 atoms, 6 defect positions): 82 s on 16 vCPUs (AMD EPYC).", "r²SCAN+rVV10 relaxation in a fixed cell, 23 runs (4 k-points): from 27 s (83 atoms, 5 steps) to 86 s (83 atoms, 12 steps) on 16 vCPUs (AMD EPYC), summing to 20 min.", "r²SCAN+rVV10 single point, 33 runs: from 8 s (28 atoms, 3×3×3 k-mesh) to 88 s (83 atoms, 9 k-points, spin-polarised) on 16 vCPUs (AMD EPYC), summing to 23 min.", "r²SCAN+rVV10 single point (28 atoms, 12 k-points): 13 s on 4 vCPUs (AMD EPYC).", "Together these used 12 vCPU-hours.", "Its runs, timed or not, include those on the perfect crystal, but not any shared ones behind its element's energy."]}}